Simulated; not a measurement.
{"formula": "NaCdZn2F7", "space_group": "Imma", "property": "Bader charges", "method": {"name": "r²SCAN, with Bader's analysis of the density", "program": "our DFT code", "known_error": "In our tests on over 100 crystals, our DFT code's and VASP's mean charges of an element differed by 0.01 e in the median, and by about 0.3 e at most, in perchlorates, where our DFT code's match a calculation with all the electrons."}, "notes": ["A Bader charge is not an oxidation state: in a salt it's usually smaller, and in an alloy it also counts how the atoms share the space.", "Our own script averages the atoms' charges, and gives any maximum of the density on a bond between two like atoms of a non-metal or metalloid to those atoms.", "The remaining notes are on the crystal's structure and ground state.", "The gap of a halide in r²SCAN is typically 25 to 35% too narrow, by our tests."], "values": {"mean_charges_e": {"Na": 0.91, "Cd": 1.53, "Zn": 1.52, "F": -0.78}, "mean_basin_volumes_Å3": {"Na": 8.5, "Cd": 14.2, "Zn": 8.7, "F": 13.8}}, "structure": {"cell": {"a": 7.209, "b": 7.341, "c": 10.315}, "sites": [["Na", "4c", 0.25, 0.25, 0.25], ["Cd", "4a", 0, 0, 0], ["Zn", "4b", 0, 0, 0.5], ["Zn", "4d", 0.25, 0.25, 0.75], ["F", "4e", 0, 0.25, 0.1158], ["F", "4e", 0, 0.25, 0.4234], ["F", "4e", 0, 0.25, 0.8361], ["F", "16j", 0.2159, 0.0442, 0.6227]], "relaxed_in": "r²SCAN", "starting_structure": "a calculated one from the Materials Project"}, "ground_state": {"method": "r²SCAN", "program": "our DFT code", "energy_above_hull_meV_per_atom": 13, "magnetic_order": "none"}, "run_times": {"this_property": ["Our DFT code, r²SCAN single point with Bader charges (22 atoms, 5×5×5 k-mesh): 46 s on 4 vCPUs (Intel Xeon)."]}}